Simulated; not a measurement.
{"formula": "TlEuCl3", "space_group": "Cmcm", "property": "relaxed structure and formation energy", "method": {"name": "r²SCAN+rVV10", "program": "our DFT code"}, "notes": ["A learned potential took the relaxation's first steps, and DFT finished it. No distortion of lower symmetry was looked for, except any that an order of spins or orbitals brings, so the crystal may be unstable against one.", "The values with spin–orbit coupling rest on a further run, with no atom moved and the spins started along c. All the others leave it out. In our tests on six compounds, our DFT code and VASP differed by 0.01 eV per atom on average in the coupling's effect on the formation energy.", "The hull is built from a list of measured and predicted phases of these elements, in the same method. Most of those were relaxed by a learned potential and then loosely by DFT, which in a few left the potential's cell as it was.", "Without spin–orbit coupling, which lowers free atoms of Tl, Pb, Bi and Po, the cohesive energy is too high.", "A label such as Cl1 counts that element's sites, in the structure's order.", "Our list of phases has no other structure of this formula, so none was compared.", "r²SCAN can make the volume of a compound of divalent Eu 5% too small.", "Its two gaps alone don't show whether spin–orbit coupling has inverted the bands.", "With spin–orbit coupling a gap in r²SCAN+rVV10 is usually too narrow, unless the bands are inverted, so it needn't be nearer the real one than the gap without.", "r²SCAN+rVV10 can choose the wrong magnetic order, or give one to a crystal that really has none."], "caution": "Some of these results are doubtful; see the notes after them.", "structure": {"cell": {"a": 4.225, "b": 13.256, "c": 10.577}, "sites": [["Tl", "4c", 0, 0.2515, 0.25], ["Eu", "4a", 0, 0, 0], ["Cl", "4c", 0, 0.9262, 0.25], ["Cl", "8f", 0, 0.3608, 0.5516]], "relaxed_in": "r²SCAN+rVV10", "before_relaxation": {"source": "a calculated one from the Open Quantum Materials Database", "space_group": "Cmcm", "cell": {"a": 4.195, "b": 13.708, "c": 10.532}, "sites": [["Tl", "4c", 0, 0.2585, 0.25], ["Eu", "4a", 0, 0, 0], ["Cl", "4c", 0, 0.9302, 0.25], ["Cl", "8f", 0, 0.3663, 0.5503]]}}, "values": {"formation_energy_eV_per_atom": -2.154, "energy_above_hull_meV_per_atom": 44, "cohesive_energy_eV_per_atom": 3.89, "band_gap_eV": 0.48, "gap_is_direct": true, "least_direct_gap_eV": 0.48, "density_g_per_cm3": 5.19, "volume_Å3_per_atom": 29.62, "magnetic_order": "ferromagnetic", "kind_of_order_is_decided_in_this_method": false, "net_moment_μB_per_formula_unit": 7.0, "formation_energy_with_spin_orbit_eV_per_atom": -2.114, "band_gap_with_spin_orbit_eV": 0.09, "dimensions_of_bonding": 3, "is_polar": false, "nearest_neighbours_Å": {"Eu–Cl": 2.82, "Tl–Cl": 3.14}, "neighbours": {"Tl": "8 Cl (2 at 3.14, 4 at 3.33 and 2 at 3.50 Å)", "Eu": "6 Cl (2 at 2.82 and 4 at 2.86 Å) [EuCl₆ octahedron, angles 85 to 95°]", "Cl1": "2 Eu at 2.82 Å (139° apart) and 2 Tl at 3.14 Å", "Cl2": "2 Eu at 2.86 Å (95° apart) and 3 Tl (2 at 3.33 and 1 at 3.50 Å)"}, "lowest_mixture_of_other_formulas": [{"formula": "Eu6Cl13", "space_group": "C2/c", "share_of_atoms": 0.633, "formation_energy_eV_per_atom": -2.831, "structure_is_by_analogy": true}, {"formula": "TlCl", "space_group": "Pm-3m", "share_of_atoms": 0.333, "formation_energy_eV_per_atom": -1.214, "structure_is_from": "the Materials Project"}, {"formula": "Tl", "share_of_atoms": 0.033}], "energy_above_that_mixture_meV_per_atom": 44}, "notes_on_the_results": {"notes": ["Through its 8 Cl, Tl shares faces with 2 Tl, edges with 4 Tl and 6 Eu, and corners with 4 Eu. Through its 6 Cl, Eu shares edges with 6 Tl and 2 Eu, and corners with 4 Tl and 2 Eu (Eu–Cl–Eu 139°).", "The formation energy is relative to hcp Tl, distorted bcc Eu (antiferromagnetic in r²SCAN+rVV10) and Cl₂ molecules.", "The relaxed crystal is itself among the listed phases, one built by analogy with a form of TlCaCl₃.", "The magnetic order is undecided, since the lowest states are too close to rank with confidence.", "The gap depends on the order: in r²SCAN+rVV10 and on the same k-points, another state, with opposed spins and no net moment, has a gap that is 0.09 eV wider.", "The band gap is direct, at the zone-boundary point k = (0, 1, 0). Both edges of the gap belong to the majority spin. The valence bands are as high at Γ, to within 0.01 eV. r²SCAN puts europium's filled 4f states too high, so the real gap may be much wider than r²SCAN's. Here k is in the reciprocal axes of the conventional cell."], "on_the_method": {"known_error": "On compounds with a large volume per atom in our tests, it missed measured formation enthalpies by 0.06 eV per atom and volumes by 1.7% on average. Its competing phases and elements may have used any of our builds. Put on one zero, their energies agreed within 0.13 meV per atom in nine of ten, but about one magnetic run in fifty ended in another state."}}, "run_times": {"relaxation_and_ground_state": ["The learned potential PET-OMat, first guess at the structure, which DFT may not use (10 atoms): 9 s on 4 vCPUs (AMD EPYC).", "Our DFT code, r²SCAN+rVV10 single point, 3 runs (10 atoms, spin-polarised): from 28 s (48 k-points) to 36 s (96 k-points, light settings) on 4 vCPUs (Intel Xeon), summing to 97 s.", "Our DFT code, r²SCAN+rVV10 single point, 9 runs (spin-polarised): from 6 s (20 atoms, 40 k-points, light settings) to 27 s (20 atoms, 48 k-points, light settings) on 16 vCPUs, summing to 2.2 min.", "Our DFT code, r²SCAN+rVV10 relaxation, 5 runs (spin-polarised): from 10 s (10 atoms, 81 k-points, 7 steps) to 25 s (10 atoms, 160 k-points, 2 steps) on 16 vCPUs, summing to 94 s.", "Our DFT code, r²SCAN+rVV10 single point with band energies, 2 runs (10 atoms, 160 k-points, spin-polarised): 16 s (bands at 8 k-points) and 28 s (bands at 99 k-points) on 16 vCPUs (Intel Xeon).", "Our DFT code, r²SCAN+rVV10 single point with band energies (10 atoms, 48 k-points, bands at 14 k-points, spin-polarised): 34 s on 4 vCPUs (Intel Xeon).", "Our DFT code, r²SCAN+rVV10+SOC single point with band energies, 2 runs (10 atoms, 48 k-points): 20 s (bands at 14 k-points) and 48 s (with a search for the band edges over many further k-points) on 16 vCPUs (Intel Xeon).", "Together these used 99 vCPU-minutes."]}}